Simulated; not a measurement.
{"formula": "Ba2MnScSe5", "space_group": "Cmc2_1", "property": "magnetic moments under pressure", "method": {"name": "r²SCAN+rVV10, from cells of slightly less and more volume with the shape and atoms relaxed, at 0 K", "program": "dft", "known_error": "In our tests of r²SCAN on three strongly magnetic metals, the net moment's fall with pressure was within 12% of the measured one in two of them, but three times too small in YFe₂, and in 29 crystals whose d ln m/d ln V was 1 or more, another meta-GGA found no magnetic order in half, and typically differed by a factor of two in the rest."}, "notes": ["The remaining notes are on the crystal's structure and ground state.", "Without a U, r²SCAN+rVV10 can turn an insulating sulfide or selenide with moments into a metal, as r²SCAN did GaV₄S₈ in our tests, though most such metals had no gap in HSE06 either.", "r²SCAN+rVV10 can give a metal moments that are too large, or that the real one lacks, and can choose the wrong order."], "values": {"log_moment_slope_with_log_volume": 0.15, "hydrostatic_bulk_modulus_GPa": 41.3}, "structure": {"cell": {"a": 4.166, "b": 18.368, "c": 13.061}, "sites": [["Ba", "4a", 0, 0.129, 0], ["Ba", "4a", 0, 0.1235, 0.3662], ["Mn", "4a", 0, 0.4414, 0.1122], ["Sc", "4a", 0, 0.2027, 0.7006], ["Se", "4a", 0, 0.0451, 0.7104], ["Se", "4a", 0, 0.2999, 0.3339], ["Se", "4a", 0, 0.312, 0.0559], ["Se", "4a", 0, 0.3434, 0.6841], ["Se", "4a", 0, 0.4994, 0.9487]], "relaxed_in": "r²SCAN+rVV10", "starting_structure": "a calculated one from the Alexandria database"}, "ground_state": {"method": "r²SCAN+rVV10", "program": "dft", "energy_above_hull_meV_per_atom": 48, "magnetic_order": "ferromagnetic"}, "notes_on_the_results": {"notes": ["With 2% less and more volume (steps of 0.02 in ln V), and the shape and atoms relaxed, in the same magnetic order, the pressure changes by +0.87 and −0.78 GPa, which is a bulk modulus of 41.3 GPa. Each 1% of volume changes a by 0.20%, b by 0.50% and c by 0.29%.", "The integral of the spin density's size, which is 0.53 μB per atom, changes by −0.29% when squeezed and by +0.29% when stretched, so d ln m/d ln V is 0.15. The net moment doesn't change."]}, "run_times": {"this_property": ["r²SCAN+rVV10 relaxation in a fixed cell, 6 runs (18 atoms, 180 k-points, spin-polarised): from 68 s (4 steps) to 4.2 min (5 steps) on 16 vCPUs, summing to 17 min."]}}